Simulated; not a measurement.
{"formula": "Ba5Co5O13F", "space_group": "Cc", "property": "electric field gradients and quadrupole couplings", "method": {"name": "r²SCAN+U (U = 2.3 eV on Co)", "program": "dft", "known_error": "In our tests on 74 crystals, none a known magnet or with a U, 83 quadrupole couplings lay typically 10% from the measured ones, but small ones can be far off, and in four salts with nearly degenerate d orbitals Fe's Mössbauer splittings were mostly 1.6 to 3 times too large."}, "notes": ["The gradients are for atoms at rest. Vzz is the tensor's principal value of largest size. A coupling is the size of eQVzz/h, for the isotope's tabulated quadrupole moment Q (Stone, IAEA, INDC(NDS)-0833, 2021). A site's number counts its element's sites in the structure's order.", "The gradients are those of the magnetic state, whose order, uneven filling of the orbitals or slight distortion can give a site a gradient or an asymmetry that the structure's symmetry forbids. Where it makes a site's atoms differ, the largest is given. An NQR line leaves out the hyperfine field of that order, which would split it.", "The remaining notes are on the crystal's structure and ground state.", "In our tests on oxides, the gap in r²SCAN with a U missed measured ones by 0.5 eV on average, and was about as often too wide as too narrow.", "r²SCAN+U can choose the wrong magnetic order, or give one to a crystal that really has none.", "With a U, an order of the d orbitals can distort a crystal far more than it really does."], "caution": "Some of these results are doubtful; see the notes after them.", "structure": {"cell": {"a": 5.777, "b": 9.884, "c": 24.041, "beta": 90.54}, "sites": [["Ba", "4a", 0, 0.0082, 0], ["Ba", "4a", 0.03, 0.3291, 0.6121], ["Ba", "4a", 0.0393, 0.3403, 0.3829], ["Ba", "4a", 0.0421, 0.3383, 0.2089], ["Ba", "4a", 0.0443, 0.328, 0.7844], ["Co", "4a", 0.0254, 0.3394, 0.0692], ["Co", "4a", 0.0318, 0.0068, 0.142], ["Co", "4a", 0.041, 0.3248, 0.9262], ["Co", "4a", 0.0418, 0.0062, 0.3519], ["Co", "4a", 0.0435, 0.0048, 0.2477], ["O", "4a", 0.0216, 0.1625, 0.0985], ["O", "4a", 0.031, 0.1576, 0.8961], ["O", "4a", 0.042, 0.1418, 0.6964], ["O", "4a", 0.0474, 0.1527, 0.3008], ["O", "4a", 0.106, 0.2964, 0.9968], ["O", "4a", 0.26, 0.0836, 0.5888], ["O", "4a", 0.2655, 0.0799, 0.2004], ["O", "4a", 0.269, 0.07, 0.7969], ["O", "4a", 0.2789, 0.4211, 0.0968], ["O", "4a", 0.2808, 0.0871, 0.408], ["O", "4a", 0.2821, 0.4135, 0.8977], ["O", "4a", 0.3172, 0.4184, 0.7017], ["O", "4a", 0.3205, 0.4285, 0.2951], ["F", "4a", 0.0997, 0.3626, 0.4966]], "relaxed_in": "r²SCAN+U (U = 2.3 eV on Co)", "starting_structure": "a calculated one from the Materials Project"}, "values": {"sites": {"Ba1": {"Vzz_1e21_V_per_m2": -11.6, "asymmetry": 0.71, "isotope": "137Ba", "quadrupole_coupling_size_MHz": 66.3, "highest_NQR_line_MHz": 35.8}, "Ba2": {"Vzz_1e21_V_per_m2": 5.17, "asymmetry": 0.53, "isotope": "137Ba", "quadrupole_coupling_size_MHz": 29.5, "highest_NQR_line_MHz": 15.4}, "Ba3": {"Vzz_1e21_V_per_m2": -4.15, "asymmetry": 0.68, "isotope": "137Ba", "quadrupole_coupling_size_MHz": 23.7, "highest_NQR_line_MHz": 12.7}, "Ba4": {"Vzz_1e21_V_per_m2": 9.33, "asymmetry": 0.15, "isotope": "137Ba", "quadrupole_coupling_size_MHz": 53.3, "highest_NQR_line_MHz": 26.7}, "Ba5": {"Vzz_1e21_V_per_m2": 7.99, "asymmetry": 0.31, "isotope": "137Ba", "quadrupole_coupling_size_MHz": 45.6, "highest_NQR_line_MHz": 23.2}, "Co1": {"Vzz_1e21_V_per_m2": 14.5, "asymmetry": 0.21, "Vzz_axis": "at 41° to its shortest bond (to O)", "isotope": "59Co", "quadrupole_coupling_size_MHz": 147, "highest_NQR_line_MHz": 31.3}, "Co2": {"Vzz_1e21_V_per_m2": 14.2, "asymmetry": 0.11, "Vzz_axis": "towards a neighbouring O", "isotope": "59Co", "quadrupole_coupling_size_MHz": 145, "highest_NQR_line_MHz": 30.9}, "Co3": {"Vzz_1e21_V_per_m2": -3.31, "asymmetry": 0.52, "Vzz_axis": "at 31° to its shortest bond (to O)", "isotope": "59Co", "quadrupole_coupling_size_MHz": 33.6, "highest_NQR_line_MHz": 7.0}, "Co4": {"Vzz_1e21_V_per_m2": 15.9, "asymmetry": 0.37, "Vzz_axis": "at 20° to its shortest bond (to O)", "isotope": "59Co", "quadrupole_coupling_size_MHz": 161, "highest_NQR_line_MHz": 34.1}, "Co5": {"Vzz_1e21_V_per_m2": -13.4, "asymmetry": 0.38, "Vzz_axis": "at 72° to its shortest bond (to O)", "isotope": "59Co", "quadrupole_coupling_size_MHz": 136, "highest_NQR_line_MHz": 28.7}, "O1": {"Vzz_1e21_V_per_m2": 7.04, "asymmetry": 0.43, "isotope": "17O", "quadrupole_coupling_size_MHz": 4.36, "highest_NQR_line_MHz": 1.26}, "O2": {"Vzz_1e21_V_per_m2": 7.24, "asymmetry": 0.22, "isotope": "17O", "quadrupole_coupling_size_MHz": 4.48, "highest_NQR_line_MHz": 1.33}, "O3": {"Vzz_1e21_V_per_m2": 8.04, "asymmetry": 0.9, "isotope": "17O", "quadrupole_coupling_size_MHz": 4.98, "highest_NQR_line_MHz": 1.34}, "O4": {"Vzz_1e21_V_per_m2": -6.87, "asymmetry": 0.69, "isotope": "17O", "quadrupole_coupling_size_MHz": 4.26, "highest_NQR_line_MHz": 1.18}, "O5": {"Vzz_1e21_V_per_m2": 5.52, "asymmetry": 0.2, "isotope": "17O", "quadrupole_coupling_size_MHz": 3.42, "highest_NQR_line_MHz": 1.02}, "O6": {"Vzz_1e21_V_per_m2": 5.54, "asymmetry": 0.33, "isotope": "17O", "quadrupole_coupling_size_MHz": 3.43, "highest_NQR_line_MHz": 1.01}, "O7": {"Vzz_1e21_V_per_m2": 8.3, "asymmetry": 0.62, "isotope": "17O", "quadrupole_coupling_size_MHz": 5.14, "highest_NQR_line_MHz": 1.45}, "O8": {"Vzz_1e21_V_per_m2": -7.32, "asymmetry": 0.94, "isotope": "17O", "quadrupole_coupling_size_MHz": 4.53, "highest_NQR_line_MHz": 1.21}, "O9": {"Vzz_1e21_V_per_m2": 6.68, "asymmetry": 0.27, "isotope": "17O", "quadrupole_coupling_size_MHz": 4.14, "highest_NQR_line_MHz": 1.22}, "O10": {"Vzz_1e21_V_per_m2": 6.24, "asymmetry": 0.15, "isotope": "17O", "quadrupole_coupling_size_MHz": 3.86, "highest_NQR_line_MHz": 1.15}, "O11": {"Vzz_1e21_V_per_m2": 7.06, "asymmetry": 0.28, "isotope": "17O", "quadrupole_coupling_size_MHz": 4.37, "highest_NQR_line_MHz": 1.29}, "O12": {"Vzz_1e21_V_per_m2": 8.8, "asymmetry": 0.61, "isotope": "17O", "quadrupole_coupling_size_MHz": 5.45, "highest_NQR_line_MHz": 1.54}, "O13": {"Vzz_1e21_V_per_m2": -7.65, "asymmetry": 0.99, "isotope": "17O", "quadrupole_coupling_size_MHz": 4.74, "highest_NQR_line_MHz": 1.26}, "F": {"Vzz_1e21_V_per_m2": 0.68, "asymmetry": 0.28}}}, "ground_state": {"method": "r²SCAN+U", "program": "dft", "energy_above_hull_meV_per_atom": 13, "magnetic_order": "antiferromagnetic", "kind_of_order_is_decided_in_this_method": false}, "notes_on_the_results": {"notes": ["By Löwdin's projections, Co1's d orbitals hold 7.02 electrons, and dxy + dx²−y² − (dxz + dyz)/2 − dz² is +0.58, with z along the axis of Vzz; Co2's d orbitals hold 6.92 electrons, and dxy + dx²−y² − (dxz + dyz)/2 − dz² is +0.66, with z along the axis of Vzz; Co4's d orbitals hold 6.93 electrons, and dxy + dx²−y² − (dxz + dyz)/2 − dz² is +0.66, with z along the axis of Vzz. These counts move charge from anions to cations, so they compare only between sites with like neighbours, and to about 0.03 electron. A positive imbalance makes Vzz more positive, but uneven p orbitals, which aren't counted, often outweigh it.", "Where the asymmetry is near 1, Vzz's sign and axis say little.", "The remaining notes are on the crystal's structure and ground state.", "The crystal's relaxation began in space group Ama2 with 48 atoms in the primitive cell, and didn't keep that symmetry.", "The electrons with a U may settle in several states, and this is the lowest that a search found in this cell."]}, "run_times": {"this_property": ["r²SCAN+U single point with electric field gradients (48 atoms, 60 k-points, spin-polarised): 12 min on 16 vCPUs (Intel Xeon).", "r²SCAN+U single point (48 atoms, 60 k-points, spin-polarised): 16 min on 16 vCPUs (Intel Xeon).", "Together these used 7.6 vCPU-hours."]}}